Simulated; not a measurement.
{"formula": "Sr6As3N", "space_group": "P2_1/c", "property": "relaxed structure and formation energy", "method": {"name": "r²SCAN+rVV10", "program": "dft"}, "notes": ["A learned potential took the relaxation's first steps, and DFT finished it. No distortion of lower symmetry was looked for, except any that an order of spins or orbitals brings, so the crystal may be unstable against one.", "The hull is built from a list of measured and predicted phases of these elements, in the same method. Most of those were relaxed by a learned potential and then loosely by DFT, which in a few left the potential's cell as it was.", "A label such as Sr1 counts that element's sites, in the structure's order.", "The formation energy is relative to fcc Sr (ferromagnetic in r²SCAN+rVV10, unlike the real metal; the moments lower that metal by about 8 meV per Sr atom), grey As and N₂ molecules.", "Our list of phases has no other structure of this formula, so none was compared."], "caution": "Some of these results are doubtful; see the notes after them.", "values": {"formation_energy_eV_per_atom": -1.184, "energy_above_hull_meV_per_atom": 64, "cohesive_energy_eV_per_atom": 3.75, "band_gap_eV": 1.06, "gap_is_direct": false, "least_direct_gap_eV": 1.08, "density_g_per_cm3": 4.18, "volume_Å3_per_atom": 30.34, "magnetic_order": "none", "dimensions_of_bonding": 3, "is_polar": false, "nearest_neighbours_Å": {"Sr–N": 2.61, "Sr–As": 3.0}, "neighbours": {"Sr1": "1 N at 2.61 Å, 4 As at 3.03 to 3.74 Å and 4 Sr (1 at 3.66, 1 at 3.74 and 2 at 3.76 Å)", "Sr2": "1 N at 2.69 Å, 4 As at 3.00 to 3.78 Å and 3 Sr (1 at 3.65, 1 at 3.74 and 1 at 3.76 Å)", "Sr3": "1 N at 2.63 Å and 3 As (1 at 3.00, 1 at 3.11 and 1 at 3.12 Å) [SrNAs₃, with angles of 88 to 139°]", "As1": "6 Sr (4 at 3.00 and 2 at 3.03 Å)", "As2": "8 Sr at 3.11 to 3.78 Å", "N": "6 Sr (2 at 2.61, 2 at 2.63 and 2 at 2.69 Å)"}, "lowest_mixture_of_other_formulas": [{"formula": "Sr3As2", "space_group": "Pnma", "share_of_atoms": 0.5, "formation_energy_eV_per_atom": -1.357, "structure_is_by_analogy": true}, {"formula": "Sr3AsN", "space_group": "Pnma", "share_of_atoms": 0.5, "formation_energy_eV_per_atom": -1.138, "structure_is_by_analogy": true}], "energy_above_that_mixture_meV_per_atom": 64}, "structure": {"cell": {"a": 7.351, "b": 7.825, "c": 12.866, "beta": 124.93}, "sites": [["Sr", "4e", 0.1516, 0.1761, 0.4422], ["Sr", "4e", 0.2633, 0.7091, 0.4349], ["Sr", "4e", 0.389, 0.0546, 0.2685], ["As", "2a", 0, 0, 0], ["As", "4e", 0.2268, 0.0718, 0.7487], ["N", "2d", 0.5, 0, 0.5]], "relaxed_in": "r²SCAN+rVV10", "before_relaxation": {"source": "a calculated one from the Alexandria database", "space_group": "P2_1/c", "cell": {"a": 7.407, "b": 7.899, "c": 12.988, "beta": 124.75}, "sites": [["Sr", "4e", 0.1512, 0.1751, 0.4423], ["Sr", "4e", 0.262, 0.7086, 0.4334], ["Sr", "4e", 0.3895, 0.0548, 0.2683], ["As", "2a", 0, 0, 0], ["As", "4e", 0.2247, 0.0731, 0.7477], ["N", "2d", 0.5, 0, 0.5]]}}, "notes_on_the_results": {"notes": ["Through their 4 As and 1 N, Sr1 and Sr2 each share edges with 9 Sr, and corners with 13 Sr (Sr–As/N–Sr 93 to 180°). Through its 3 As and 1 N, Sr3 shares edges with 6 Sr, and corners with 12 Sr (Sr–N/As–Sr 89 to 180°).", "No moments survive from a start with parallel spins.", "The band gap is indirect, from the zone-boundary point k = (0.5, 0.5, −0.5) to Γ. The least direct gap lies at Γ. Here k is in the reciprocal axes of the conventional cell.", "At its size, the gap in r²SCAN+rVV10 is typically 20 to 40% too narrow, by our tests, and can be under half the real one."], "on_the_method": {"known_error": "On compounds with a large volume per atom in our tests, it missed measured formation enthalpies by 0.06 eV per atom and volumes by 1.7% on average. Its competing phases and elements may have used any of our builds. Put on one zero, their energies agreed within 0.13 meV per atom in nine of ten, but about one magnetic run in fifty ended in another state."}}, "run_times": {"relaxation_and_ground_state": ["The learned potential PET-MAD, first guess at the structure, which DFT may not use (20 atoms): 18 s on 4 vCPUs (AMD EPYC).", "r²SCAN+rVV10 single point, 2 runs (20 atoms): 9 s (18 k-points, spin-polarised) and 14 s (72 k-points) on 16 vCPUs (AMD EPYC).", "r²SCAN+rVV10 relaxation (20 atoms, 18 k-points, 5 steps): 11 s on 16 vCPUs (AMD EPYC).", "r²SCAN+rVV10 single point with band energies, 2 runs (20 atoms, 18 k-points): 11 s (bands at 10 k-points) and 24 s (bands at 53 k-points) on 16 vCPUs (AMD EPYC).", "Together these used 20 vCPU-minutes."]}}